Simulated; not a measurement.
{"formula": "TlAgBaI4", "space_group": "P2_1/m", "property": "orbital make-up of the electronic states", "method": {"name": "r²SCAN+rVV10, with Löwdin's projections of the states", "program": "our DFT code", "known_error": "In our tests on 61 crystals, our DFT code and VASP agreed within 0.05 eV on a centre and 1 point on a share nine times in ten, but another choice of orbitals often changes a share by 10 to 60% of itself, and typically moves a centre by 0.1 eV, or by 0.3 for an early metal's d and 0.7 for a metal's p."}, "notes": ["Our DFT code projects the states on free atoms' orbitals, made orthogonal by Löwdin's method, and our own script averages over energy, so counts and shares are approximate.", "A shell's centre is the mean energy of the middle 80% of its filled states, over all its element's atoms, and its marks are the means around their 10% and 90% points. Its count includes its share of the bonds, so a formally empty shell has one too.", "The shares of the highest filled and the lowest empty state are means over any states that are degenerate with them. Those within 0.3 eV can differ, since a flatter band nearby can outweigh that state.", "The rest of the states lies in shells that aren't named, such as most elements' outer s, or in no orbital, as between the atoms. Most metals' empty p shells aren't projected on, so their neighbours' counts and shares take in part of that weight.", "The empty d shell of Ba is projected on for the shares, and not for the counts.", "The d shell of Ba is wide enough to take in part of the neighbours' states, so its weight in the filled states can be too high.", "These states are calculated without spin–orbit coupling, which would split Ba 5p, I 5p and Tl 6p.", "The remaining notes are on the crystal's structure and ground state.", "r²SCAN+rVV10 puts Cu's and Ag's filled d levels too high, so such a compound's gap is typically 1 to 2 eV too narrow, and can close.", "With spin–orbit coupling a gap in r²SCAN+rVV10 is usually too narrow, so it needn't be nearer the real one than the gap without."], "structure": {"cell": {"a": 7.791, "b": 7.953, "c": 9.453, "beta": 108.06}, "sites": [["Tl", "2e", 0.2249, 0.25, 0.052], ["Ag", "2e", 0.7564, 0.25, 0.6926], ["Ba", "2e", 0.2397, 0.25, 0.5621], ["I", "2e", 0.5661, 0.25, 0.387], ["I", "2e", 0.5718, 0.25, 0.8996], ["I", "4f", 0.0177, 0.5113, 0.7449]], "relaxed_in": "r²SCAN+rVV10", "starting_structure": "a calculated one from the Alexandria database"}, "values": {"filled_shells": {"Tl 6s": {"electrons_per_atom": 2.0, "centre_eV": -4.35, "lower_mark_eV": -5.1, "upper_mark_eV": -1.1}, "Tl 6p": {"electrons_per_atom": 0.9, "centre_eV": null, "lower_mark_eV": null, "upper_mark_eV": -1.2}, "Ag 4d": {"electrons_per_atom": 9.9, "centre_eV": -2.94, "lower_mark_eV": -3.6, "upper_mark_eV": -1.0}, "Ba 5p": {"electrons_per_atom": 6.0, "centre_eV": -12.83, "lower_mark_eV": -13.1, "upper_mark_eV": -11.8}, "I 5p": {"electrons_per_atom": 5.5, "centre_eV": -1.74, "lower_mark_eV": -3.5, "upper_mark_eV": -0.5}}, "shares_within_0.3_eV_of_the_valence_band_top_percent": {"I 5p": 80, "Ag 4d": 16, "Ba 5d": 1, "Tl 6s": 1, "the rest": 2}, "shares_within_0.3_eV_of_the_conduction_band_bottom_percent": {"Tl 6p": 48, "Ba 5d": 17, "I 5p": 6, "the rest": 28}, "shares_of_the_highest_filled_state_percent": {"I 5p": 84, "Ag 4d": 14, "Ba 5d": 1, "the rest": 1}, "shares_of_the_lowest_empty_state_percent": {"Tl 6p": 45, "Ba 5d": 13, "I 5p": 4, "the rest": 38}}, "ground_state": {"method": "r²SCAN+rVV10", "program": "our DFT code", "energy_above_hull_meV_per_atom": 43, "magnetic_order": "none"}, "notes_on_the_results": {"notes": ["Part of Tl 6p lies far down, among the s bands, which pull its lower mark down to −12.1 eV, and can pull its centre too, which comes out at −3.90 eV, so neither is given as a value.", "Energies are from the valence-band top, and states are counted down to −12 eV, or −17 for Tl 6s, Tl 6p, Ba 5p and I 5p. A shell may have gaps between its marks, so its centre is a mean and needn't be a level. Weight in a distant band can pull a mark far out, and the centre too.", "The highest energy at which Ba 5p holds most of the states is −12.77 eV, and the next band begins 0.40 eV above that."]}, "run_times": {"this_property": ["Our DFT code, r²SCAN+rVV10 single point with density of states, 2 runs (14 atoms, 48 k-points, 392-point k-mesh for the density of states): 85 s to 4.1 min each on 16 vCPUs (Intel Xeon).", "Of these, the runs added for the analysis of the shells (methods run: r²SCAN+rVV10) used 66 vCPU-minutes.", "Of these, the runs added for the analysis of the band edges (methods run: r²SCAN+rVV10) used 23 vCPU-minutes.", "A calculation may also rest on runs that weren't added for it."]}}